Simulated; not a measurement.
{"formula": "Sc6RhPd5", "space_group": "Cmmm", "property": "optical response and colour of a metal", "method": {"name": "r²SCAN", "program": "dft", "known_error": "In our tests on 21 metals, its reflectance near 633 nm missed the measured one by 4 percentage points in the median, but by 19 to 28 in copper, TiN and AuAl₂, and in an earlier test by 38 in VN."}, "notes": ["The spectrum is that of independent particles, without local fields or spin–orbit coupling. The free electrons' damping isn't calculated, but taken as 0.1 eV. The transitions between bands are smeared by 0.1 eV, and their lifetimes, which would smooth peaks and dips, are left out.", "A reflectance is a flat surface's at normal incidence, and the colour is that of its mirror reflection in daylight. They and ε are means over polarisations. The film is free-standing and has that mean ε, and the sunlight is AM1.5G. The sphere is far smaller than the wavelength, and a value for a range is a mean over photon energy. The dip is the lowest clear local minimum from 390 to 750 nm, and its place is only rough.", "The lowest plasmon is taken as the first energy at which ε₁ rises through zero with an ε₂ under 2, or under 5 if that zero is sharp. The strongest peak of energy loss can lie far higher. Over 8 eV ε₁ often grazes zero, so the plasmon can be many eV wide, and another zero could have counted. Its energy hasn't been tested against measurement."], "structure": {"cell": {"a": 4.637, "b": 13.904, "c": 6.57}, "sites": [["Sc", "4k", 0, 0, 0.2452], ["Sc", "8n", 0, 0.3355, 0.2475], ["Rh", "2b", 0.5, 0, 0], ["Pd", "2c", 0.5, 0, 0.5], ["Pd", "4i", 0, 0.1671, 0], ["Pd", "4j", 0, 0.1674, 0.5]], "relaxed_in": "r²SCAN", "starting_structure": "a calculated one from the Alexandria database"}, "values": {"unscreened_plasma_energy_of_free_electrons_eV": 6.06, "least_unscreened_plasma_energy_over_polarisations_eV": 5.94, "polarisation_of_plasmon_and_onset": "none, as they are those of the mean ε", "lowest_plasmon_eV": 10.89, "interband_onset_eV": null, "reflectance_percent": {"450 nm": 25, "550 nm": 40, "633 nm": 55, "650 nm": 57}, "permittivity_at_633_nm": {"ε1": -4.6, "ε2": 6.5}, "dip_in_reflectance": {"wavelength_nm": 420, "reflectance_percent": 23}, "interband_ε2": {"0.5 eV": 23, "0.75 eV": 18, "1 eV": 16, "1.25 eV": 8.2, "1.5 eV": 6.0, "2 eV": 5.9, "3 eV": 4.7, "5 eV": 14}, "plasmonic_quality_−ε1/ε2_at_633_nm": 0.71, "colour_CIELAB": {"L*": 71, "a*": 8, "b*": 22, "C*": 23}, "sunlight_absorbed_by_an_opaque_piece_percent": 37, "daylight_through_a_10_nm_film_percent": 56, "width_of_hyperbolic_range_eV": 0.0, "absorption_of_a_small_sphere_in_water_um2_per_um3": {"400 to 700 nm": 30, "700 to 1350 nm": 6.6}, "mean_interband_ε2_from_800_to_2500_nm": 13}, "ground_state": {"method": "r²SCAN", "program": "dft", "energy_above_hull_meV_per_atom": 6, "magnetic_order": "none"}, "notes_on_the_results": {"notes": ["The free electrons' plasma energy is 6.06 eV (6.1 along a, 5.9 along b and 6.2 along c). The mean ε₁ first rises through zero at 2.44 eV, but with an ε₂ of 5.4 that is too damped to count as a plasmon. The lowest zero that is sharp, or has little loss, is the plasmon at 10.89 eV.", "Up to 8 eV, the mean ε₂ of the transitions between bands has local peaks of 18 at 4.7 eV and 4.0 at 7.5 eV. It is already over 1 at 0.3 eV, the lowest energy that is looked at, so no onset is given. A clear window, in which it stays under 1 just above the plasmon, is looked for only where the plasmon lies under 5 eV.", "Between 0.5 and 5 eV, a small sphere of it in water absorbs with its most prominent peak at 2.20 eV, where its cross-section for each volume is 39 μm² per μm³ and ε is −2.3 + 5.7i for the polarisation that absorbs most. The sphere's plasmon needs ε₁ near −3.5 and a small ε₂.", "From 2.40 eV to 2.45 eV, ε₁ is negative for one polarisation and positive for another. But to count as hyperbolic it has to be larger in size than ε₂ in both, and no such range is 0.05 eV wide. Within that stretch it comes nearest at 2.43 eV, where ε is −0.16 + 5.3i along a, −0.13 + 5.2i along b and 0.15 + 5.8i along c."]}, "run_times": {"this_property": ["r²SCAN single point with independent-particle optics (12 atoms, 320 k-points, 80-point k-mesh for the optics, 213 bands, k·p interpolation between the k-points): 2.6 min on 4 vCPUs (AMD EPYC)."]}}